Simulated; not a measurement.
{"material": "amorphous Co₈₁P₁₉", "nominal_atomic_percent": {"Co": 81.0, "P": 19.0}, "how_its_cells_were_made": "The learned potential PET-OMat-S 1.0 cooled 4 melts of about 100 atoms (starting temperature 1500 to 1700 K) at 16 to 19 K/ps, with its pressure corrected to DFT's, to 45% of their starting temperature, and then to 300 K in a few ps. VASP, in r²SCAN at one k-point, with collinear spin from a ferromagnetic start, then relaxed each glass's atoms and volume at 0 K. So fast a quench leaves more disorder than a real glass has, and the composition may really crystallise or unmix.", "cell": "Number 1 of 4. One cell's values scatter about the glass's.", "atoms_in_the_cell": {"Co": 81, "P": 19}, "structure": {"method": "A learned potential's quench, relaxed in r²SCAN by VASP.", "cubic_cell_side_angstrom": 10.296, "positions_angstrom": {"Co": [[3.43, 4.27, 8.43], [5.85, 4.42, 3.9], [8.28, 7.84, 9.36], [0.93, 7.39, 5.87], [8.61, 7.86, 7.04], [8.76, 2.89, 1.38], [3.13, 6.77, 1.55], [2.97, 0.39, 0.09], [5.97, 6.85, 7.22], [1.72, 1.74, 3.73], [7.39, 1.76, 10.09], [6.96, 4.51, 6.34], [8.42, 10.18, 6.48], [1.45, 5.24, 6.91], [9.89, 2.57, 9.64], [7.92, 5.69, 8.36], [1.46, 3.42, 5.32], [3.6, 3.2, 4.29], [9.86, 1.37, 7.5], [4.61, 0.43, 7.02], [1.41, 9.07, 1.32], [2.64, 5.6, 4.84], [0.87, 1.65, 1.51], [0.39, 5.37, 4.57], [9.29, 7.27, 4.13], [0.24, 9.23, 7.62], [7.05, 6.47, 0.45], [6.98, 4.1, 10.04], [0.61, 0.45, 9.69], [4.23, 8.7, 0.39], [5.68, 1.66, 3.83], [9.24, 5.84, 6.3], [4.58, 6.4, 9.43], [2.05, 8.48, 9.12], [9.17, 5.28, 0.08], [6.55, 9.19, 7.59], [9.24, 7.7, 1.5], [6.8, 8.91, 1.02], [8.63, 10.15, 9.0], [3.46, 2.48, 1.95], [5.62, 2.76, 7.84], [1.63, 9.56, 4.36], [4.8, 8.49, 5.81], [5.4, 0.39, 9.45], [2.11, 2.57, 9.9], [1.79, 4.24, 2.84], [7.6, 4.74, 2.05], [1.21, 7.35, 3.06], [0.96, 6.69, 0.53], [4.75, 3.08, 0.01], [3.49, 8.77, 2.89], [8.09, 3.11, 8.07], [5.31, 5.19, 1.37], [3.37, 2.48, 6.59], [9.37, 3.39, 5.94], [8.28, 5.03, 4.29], [9.83, 5.51, 2.38], [3.79, 0.43, 4.59], [4.45, 4.93, 6.22], [7.19, 0.83, 1.97], [7.3, 1.98, 5.97], [3.23, 6.86, 7.12], [9.19, 10.29, 1.01], [3.0, 4.65, 0.61], [2.56, 9.17, 6.61], [1.07, 4.67, 9.36], [0.09, 6.83, 8.41], [4.66, 6.73, 3.9], [10.04, 3.34, 3.56], [10.0, 1.23, 5.05], [6.13, 2.87, 1.8], [7.04, 6.86, 2.98], [1.22, 2.97, 7.66], [4.21, 8.78, 8.26], [7.86, 0.35, 4.18], [7.2, 8.32, 5.19], [2.13, 0.67, 7.99], [5.82, 9.36, 3.37], [4.87, 0.52, 1.63], [7.76, 2.8, 3.73], [9.96, 9.56, 3.16]], "P": [[2.44, 6.29, 9.14], [7.95, 8.83, 2.95], [9.76, 4.49, 7.98], [2.68, 0.38, 2.34], [10.24, 8.61, 9.92], [7.11, 1.06, 8.01], [6.43, 6.27, 5.11], [9.39, 1.36, 2.87], [2.94, 7.79, 4.82], [3.86, 4.89, 2.93], [6.02, 8.09, 9.38], [5.73, 4.9, 8.36], [3.81, 1.85, 8.71], [5.21, 7.58, 1.96], [6.1, 10.27, 5.43], [5.36, 2.98, 5.6], [9.88, 9.08, 5.35], [1.83, 1.02, 5.86], [0.64, 3.89, 1.03]]}}, "density": {"method": "The volume that VASP's r²SCAN gave after the learned potential's quench.", "known_error": "Against 31 measured amorphous metals it was 3% high on average, and its root-mean-square error in a change was 9%.", "g_per_cm3": 8.16}}